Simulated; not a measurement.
{"formula": "NbSe2Br2", "space_group": "C2/m", "property": "Bader charges", "method": {"name": "r²SCAN+rVV10, with Bader's analysis of the density", "program": "our DFT code", "known_error": "In our tests on over 100 crystals, our DFT code's and VASP's mean charges of an element differed by 0.01 e in the median, and by about 0.3 e at most, in perchlorates, where our DFT code's match a calculation with all the electrons."}, "notes": ["A Bader charge is not an oxidation state: in a salt it's usually smaller, and in an alloy it also counts how the atoms share the space.", "Our own script averages the atoms' charges, and gives any maximum of the density on a bond between two like atoms of a non-metal or metalloid to those atoms."], "caution": "The crystal's structure or ground state is in some doubt; see the notes after the results.", "structure": {"cell": {"a": 6.666, "b": 11.697, "c": 7.106, "beta": 111.7}, "sites": [["Nb", "4g", 0, 0.1256, 0], ["Se", "4i", 0.1447, 0, 0.3309], ["Se", "4i", 0.3488, 0, 0.1341], ["Br", "8j", 0.2216, 0.2083, 0.7681]], "relaxed_in": "r²SCAN+rVV10", "starting_structure": "a measured one from the Crystallography Open Database"}, "values": {"mean_charges_e": {"Nb": 1.64, "Se": -0.27, "Br": -0.55}, "mean_basin_volumes_Å3": {"Nb": 13.2, "Se": 27.0, "Br": 30.8}}, "ground_state": {"method": "r²SCAN+rVV10", "program": "our DFT code", "energy_above_hull_meV_per_atom": 0, "magnetic_order": "none"}, "notes_on_the_results": {"notes": ["The remaining notes are on the crystal's structure and ground state.", "At its size, the gap in r²SCAN+rVV10 is typically 20 to 40% too narrow, by our tests, and can be under half the real one."]}, "run_times": {"this_property": ["Our DFT code, r²SCAN+rVV10 single point with Bader charges (10 atoms, 180 k-points): 13 s on 16 vCPUs (AMD EPYC)."]}}